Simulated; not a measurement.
{"formula": "Sc3Au4Al2", "space_group": "C2/m", "property": "Bader charges", "method": {"name": "r²SCAN, with Bader's analysis of the density", "program": "our DFT code", "known_error": "In our tests on over 100 crystals, our DFT code's and VASP's mean charges of an element differed by 0.01 e in the median, and by about 0.3 e at most, in perchlorates, where our DFT code's match a calculation with all the electrons."}, "notes": ["Sites are numbered by element in the order of the structure's list, and are given only where an element's atoms differ by 0.05 e or more.", "A Bader charge is not an oxidation state: in a salt it's usually smaller, and in an alloy it also counts how the atoms share the space.", "Our own script averages the atoms' charges, and gives any maximum of the density on a bond between two like atoms of a non-metal or metalloid to those atoms.", "Electrons between the atoms, as in an electride, count as an atom's unless the density has a maximum there.", "The values leave out spin–orbit coupling."], "structure": {"cell": {"a": 10.206, "b": 4.453, "c": 8.386, "beta": 118.94}, "sites": [["Sc", "2a", 0, 0, 0], ["Sc", "4i", 0.3468, 0, 0.3139], ["Au", "4i", 0.0716, 0, 0.394], ["Au", "4i", 0.2819, 0, 0.928], ["Al", "4i", 0.3551, 0, 0.6828]], "relaxed_in": "r²SCAN", "starting_structure": "a calculated one from the Alexandria database"}, "values": {"mean_charges_e": {"Sc": 1.64, "Au": -2.01, "Al": 1.57}, "charges_of_unlike_sites_e": {"Sc1": 1.68, "Sc2": 1.62, "Au1": -2.33, "Au2": -1.69}, "mean_basin_volumes_Å3": {"Sc": 11.3, "Au": 28.8, "Al": 8.9}}, "ground_state": {"method": "r²SCAN", "program": "our DFT code", "energy_above_hull_meV_per_atom": 44, "magnetic_order": "none"}, "run_times": {"this_property": ["Our DFT code, r²SCAN single point with Bader charges (9 atoms, 576 k-points): 16 s on 16 vCPUs (AMD EPYC)."]}}